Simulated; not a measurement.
{"formula": "La6CrGe2S14", "space_group": "P1", "property": "orbital make-up of the electronic states", "method": {"name": "r²SCAN, with Löwdin's projections of the states", "program": "our DFT code", "known_error": "In our tests on 61 crystals, our DFT code and VASP agreed within 0.05 eV on a centre and 1 point on a share nine times in ten, but another choice of orbitals often changes a share by 10 to 60% of itself, and typically moves a centre by 0.1 eV, or by 0.3 for an early metal's d and 0.7 for a metal's p."}, "notes": ["Our DFT code projects the states on free atoms' orbitals, made orthogonal by Löwdin's method, and our own script averages over energy, so counts and shares are approximate.", "A shell's centre is the mean energy of the middle 80% of its filled states, over all its element's atoms, and its marks are the means around their 10% and 90% points. Its count includes its share of the bonds, so a formally empty shell has one too.", "Energies are from the valence-band top, and states are counted down to −12 eV, or −17 for La 5d, Cr 3d, Ge 4s, Ge 4p and S 3p. A shell may have gaps between its marks, so its centre is a mean and needn't be a level. Weight in a distant band can pull a mark far out, and the centre too.", "The shares of the highest filled and the lowest empty state are means over any states that are degenerate with them. Those within 0.3 eV can differ, since a flatter band nearby can outweigh that state.", "The rest of the states lies in shells that aren't named, such as most elements' outer s, or in no orbital, as between the atoms. Most metals' empty p shells aren't projected on, so their neighbours' counts and shares take in part of that weight.", "The d shell of La is wide enough to take in part of the neighbours' states, so its weight in the filled states can be too high.", "The f shell of La is empty in the free atom, so its count is mixed in from other states, and its weight in the filled states depends much on the projection.", "r²SCAN puts the empty f levels of La too low, so their share of the lowest empty states can be too high.", "The remaining notes are on the crystal's structure and ground state.", "r²SCAN can choose the wrong magnetic order, or give one to a crystal that really has none."], "caution": "The crystal's structure or ground state is in some doubt; see the notes after the results.", "values": {"filled_shells": {"La 5d": {"electrons_per_atom": 1.7, "centre_eV": null, "lower_mark_eV": null, "upper_mark_eV": -2.5}, "La 4f": {"electrons_per_atom": 0.2, "centre_eV": -2.82, "lower_mark_eV": -4.3, "upper_mark_eV": -1.7}, "Cr 3d": {"electrons_per_atom": 4.7, "centre_eV": -2.07, "lower_mark_eV": -4.3, "upper_mark_eV": -0.4}, "Ge 4s": {"electrons_per_atom": 1.1, "centre_eV": -11.34, "lower_mark_eV": -15.2, "upper_mark_eV": -8.0}, "Ge 4p": {"electrons_per_atom": 2.1, "centre_eV": null, "lower_mark_eV": null, "upper_mark_eV": -4.3}, "S 3p": {"electrons_per_atom": 4.6, "centre_eV": -3.5, "lower_mark_eV": -5.5, "upper_mark_eV": -2.2}}, "shares_within_0.3_eV_of_the_valence_band_top_percent": {"Cr 3d": 57, "S 3p": 29, "La 5d": 6, "La 4f": 3, "the rest": 5}, "shares_within_0.3_eV_of_the_conduction_band_bottom_percent": {"La 5d": 33, "Cr 3d": 20, "S 3p": 18, "La 4f": 12, "Ge 4s": 8, "Ge 4p": 1, "the rest": 8}, "shares_of_the_highest_filled_state_percent": {"Cr 3d": 56, "S 3p": 30, "La 5d": 5, "La 4f": 3, "the rest": 4}, "shares_of_the_lowest_empty_state_percent": {"Cr 3d": 32, "La 5d": 31, "S 3p": 16, "La 4f": 7, "Ge 4s": 4, "Ge 4p": 1, "the rest": 8}}, "structure": {"cell": {"a": 5.85, "b": 10.272, "c": 10.402, "alpha": 119.22, "beta": 90.44, "gamma": 90.03}, "sites": [["La", "1a", 0, 0, 0], ["La", "1a", 0.0014, 0.4138, 0.512], ["La", "1a", 0.0048, 0.8901, 0.409], ["La", "1a", 0.4951, 0.123, 0.7645], ["La", "1a", 0.4971, 0.6466, 0.8694], ["La", "1a", 0.5004, 0.5331, 0.2759], ["Cr", "1a", 0.7343, 0.7674, 0.6369], ["Ge", "1a", 0.0792, 0.4373, 0.9708], ["Ge", "1a", 0.587, 0.0988, 0.3058], ["S", "1a", 0.2143, 0.1021, 0.3088], ["S", "1a", 0.2259, 0.3582, 0.7474], ["S", "1a", 0.2292, 0.2863, 0.0451], ["S", "1a", 0.2288, 0.6631, 0.1139], ["S", "1a", 0.4853, 0.937, 0.8973], ["S", "1a", 0.5051, 0.8471, 0.4843], ["S", "1a", 0.5072, 0.5332, 0.5561], ["S", "1a", 0.707, 0.4335, 0.968], ["S", "1a", 0.7331, 0.8731, 0.1637], ["S", "1a", 0.7343, 0.2473, 0.2279], ["S", "1a", 0.7352, 0.1791, 0.5296], ["S", "1a", 0.963, 0.0017, 0.7235], ["S", "1a", 0.9635, 0.6853, 0.7889], ["S", "1a", 0.9833, 0.6, 0.3789]], "relaxed_in": "r²SCAN", "starting_structure": "a calculated one from the Materials Project"}, "ground_state": {"method": "r²SCAN", "program": "our DFT code", "energy_above_hull_meV_per_atom": 0, "magnetic_order": "antiferromagnetic"}, "notes_on_the_results": {"notes": ["Part of La 5d lies far down, among the s bands, which pull its lower mark down to −12.8 eV, and can pull its centre too, which comes out at −4.71 eV, so neither is given as a value.", "Part of Ge 4p lies far down, among the s bands, which pull its lower mark down to −13.7 eV, and can pull its centre too, which comes out at −7.73 eV, so neither is given as a value.", "The remaining notes are on the crystal's structure and ground state.", "The crystal's relaxation began in space group P3 with 23 atoms in the primitive cell, and didn't keep that symmetry.", "Without a U, the gap in r²SCAN of a compound with moments on an open d shell can be several times too narrow."]}, "run_times": {"this_property": ["Our DFT code, r²SCAN single point with density of states (46 atoms, 48 k-points, 210-point k-mesh for the density of states, spin-polarised): 19 min on 16 vCPUs (AMD EPYC)."]}}